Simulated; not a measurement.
{"title": "GaF₃ leaving (*F)₂(*O)₂(*OH)GaF, on bare amorphous InGaZnO₄ (after 3 HF)", "sort": "desorption of a product", "process": "chemical etching, by neutral molecules or atoms in a vacuum, with no ions, light or solvent", "equation": "(*F)₂(*O)₂(*OH)GaF → the surface without it + GaF₃(g)", "notation": "A star marks an atom that is bound to the rest of the solid, a dot a dangling bond, and (g) one molecule or atom in the gas.", "surface": "bare amorphous InGaZnO₄. The surface had already been through *Ga + *O + HF(g) → *Ga–F + *O–H. Then came *GaF + *O + HF(g) → *GaF–F + *O–H. Then came *GaF₂ + *O + HF(g) → *GaF₂–F + *O–H. Each earlier step gave the lowest such product that a search found, whatever its barrier. A freer search of one of those steps ended with another bond broken, and the search for this step didn't start from that form, whatever its energy.", "series": [{"series": "A surface atom desorbs with its end groups (the earlier steps: 3 × HF on one cation; what leaves with it: F₃)", "what_changes": "the surface and its site", "here": "bare amorphous InGaZnO₄; Ga"}, {"series": "A surface atom desorbs with its end groups (the surface: bare amorphous InGaZnO₄; the earlier steps: 3 × HX on one Ga; what leaves with it: X₃; the atom: Ga)", "what_changes": "the halogen X", "here": "F"}], "method": {"slab": "The slab was cut from a glass that the learned potential PET-MAD-S 1.6 quenched from the melt, and that r²SCAN+rVV10 relaxed to zero stress. Its lower part is held, and carries three split water molecules. That potential placed the water, and annealed the slab, and r²SCAN+rVV10 then chose among several forms. For this record DFT relaxed all but the 49 held atoms of the slab's 99 (Ga₁₂In₁₂Zn₁₂H₉O₅₁F₃), in a periodic cell of 10.83 by 10.76 Å at 88° (1.16 nm²) that is 27.5 Å high.", "dft": "Plane-wave PAW DFT, with a cutoff of 570 eV (around which the plane waves fade out), the Γ point alone, Gaussian smearing of 0.01 eV and a dipole correction. Each gas is one molecule in a box, at the same cutoff. Structures were converged on r²SCAN+rVV10's own forces, to 0.03 eV/Å unless a doubt says otherwise, by our optimiser, in which a learned potential only chooses the next point. Each energy is then a single point with a search for lower electronic states, magnetic ones included. The values in HSE06-D3(BJ), rev-vdW-DF2, RPBE and ωB97M-V are such single points on r²SCAN+rVV10's structures, and not those methods' own minima or saddles. RPBE has no dispersion term, so can put a state that dispersion binds, as it does a large adsorbed molecule, far too high.", "search": "Paths were searched with the potential PET-MAD (PET-MAD-S 1.6, learned from r²SCAN without spin), with D3(BJ) added. From 1 choice of reacting atoms it relaxed 108 poses with the bonds half made, tried to climb from 16 of them to saddles, and drove the bonds from 10 other starts, and found 8 paths, repeats included. 4 of the lowest paths were then tried in DFT. The record gives the lowest, preferring those without side reactions. Each saddle has a negative curvature in DFT, and was followed down on both sides. A lower path, or another reaction altogether, may exist. Beside those counts, a second search from 27 new starts, with another learned potential, offered DFT two further paths. The path that is given came from it. The lowest product was also sought by a second search, from new starts.", "zero_point_terms": "They are harmonic, from the vibrations of 10 atoms at and around the reacting bonds, with all the others held. None is given for a value whose free molecule isn't wholly among those atoms.", "warnings": "The optimiser's points go through the program's interface for dynamics, which can warn of a trajectory's energy whenever the search jumps to an unrelated structure. A real change of electronic state at a given structure shows against its single point, and is then listed as a doubt."}, "known_errors": ["This sort of step hasn't been checked against measurements. Where 17 saddles from the same search were set against experiments, mostly for small molecules on silicon and metals, r²SCAN+rVV10's energy from the gas was off by 0.38 eV on average (70% of their mean size), and too low in 16.", "In a random 44 steps with a whole barrier, a harder search from another seed moved that by a mean 0.04 eV (3%), and lowered no highest saddle by over 0.05 eV, but in two it found only a barrier 0.3 or 0.5 eV (5 or 48%) higher. Of eight with a partial or stray path, it lowered one by 1.05 eV (75% of those barriers' mean). Of 11 with no barrier, it gave a saddle in one. ", "Energies are electronic ones, extrapolated to no smearing, with no zero-point, thermal or entropy terms and no spin–orbit coupling. They hold for this slab and coverage, and the slab's size wasn't varied for this case.", "A surface that earlier steps prepared may not be in its lowest form. "], "doubts": ["This is one patch of 1.2 nm² of one glass, whose sites differ from each other and from other patches'.", "Some of these results are doubtful; see the notes after them."], "reacting_bonds": {"mechanism_searched": "The reacting Ga atom and its F₃ are drawn away from every atom that holds them. They may rest on others before they desorb.", "site_and_mechanism": "directly", "bonds_to_break": ["Ga84–O72", "Ga84–O79", "Ga84–O82", "F96–In63", "F98–Zn73", "F98–Ga81"]}, "outcome": "Two saddles were found on the path. After that the atoms had to be dragged into the product's bonding, and fell out of it when they were let go, so the path's end is no minimum. The path's end lies 1.80 eV above saddle 1, so the whole step needs more than its barrier. The step's largest rise is from intermediate 2 to the products apart.", "values": [{"quantity": "barrier, for a part of the step", "definition": "The energy of saddle 1 less that of the surface before the step. It's the path's largest rise from a minimum to a later saddle. Each method takes its own largest such value, among the sound states that it calculated, so in RPBE it's from intermediate 2 to saddle 2.", "eV": {"r²SCAN+rVV10": 1.54, "HSE06-D3(BJ)": 1.22, "rev-vdW-DF2": 1.1, "RPBE": 0.64, "ωB97M-V": 1.54}, "agreement": "The slab's 4 methods with dispersion span 0.44 eV, or 29% of r²SCAN+rVV10's value.", "zero_point_term_to_add_eV": {"r²SCAN+rVV10": -0.03}}, {"quantity": "largest rise", "definition": "Each method's own largest rise from one state to a later one, between the reactants and the products, among the states that it calculated. In r²SCAN+rVV10 it's from intermediate 2 to the products apart.", "eV": {"r²SCAN+rVV10": 3.77, "HSE06-D3(BJ)": 3.48, "rev-vdW-DF2": 3.09, "RPBE": 2.2, "ωB97M-V": 3.68}, "agreement": "The slab's 4 methods with dispersion span 0.68 eV, or 18% of r²SCAN+rVV10's value."}, {"quantity": "reaction energy", "definition": "The energy of the products apart less that of the surface before the step. It's negative where the step releases energy. The surface after is the lowest of 4 relaxed forms.", "eV": {"r²SCAN+rVV10": 3.58, "HSE06-D3(BJ)": 2.94, "rev-vdW-DF2": 2.57, "RPBE": 0.79, "ωB97M-V": 3.46}, "agreement": "The slab's 4 methods with dispersion agree on the sign, and span 1.01 eV, or 28% of r²SCAN+rVV10's value. RPBE, without dispersion, has the same sign as r²SCAN+rVV10."}], "notes": ["Where two minima follow each other on the path, the saddle between them wasn't located. They can differ in conformation or in bonding.", "A separate search over sites and conformers found no product of this equation alone that lies more than 0.05 eV below this path's.", "No rate is given, since the barrier or the vibrations that were calculated don't support one."], "states": {"about": "All of these are r²SCAN+rVV10's, unless a key names another method. An atom's number is its place in the cell, and a bonded neighbour is any atom within about 1.3 times the sum of the covalent radii, which at a saddle can be a mere contact. Energies count from the surface before the step, with any arriving gas far away. An imaginary wavenumber is from DFT's curvature along a direction that the optimiser's model gave, so its size is a lower limit. Stiff vibrations are the harmonic ones above 1300 cm⁻¹, of the atoms around the reacting bonds alone. A slab's gap and edges are those of the whole thin slab at its k-points, surface states and underside included, so they aren't the material's own. Where a molecule has no bound empty level, its LUMO is a state of its box. The dipole is the whole cell's, and is positive where its positive end is on top.", "in_order": [{"state": "the surface before the step", "is": "a minimum", "energy_eV": 0.0, "lengths_Å": {"Ga84–O72": 1.9, "Ga84–O79": 1.99, "Ga84–O82": 1.97, "F96–In63": 2.11, "F98–Zn73": 2.06, "F98–Ga81": 1.97}, "stiff_vibrations_per_cm": [3509], "bonded_neighbours_Å": {"In63": "O76 1.96, O68 2.04, O72 2.16, F96 2.11", "O72": "Ga84 1.90, In63 2.16, In31 2.28, In64 2.35", "Zn73": "O61 1.95, O80 2.00, O69 2.01, F98 2.06", "O79": "Ga70 1.85, Ga81 1.86, Ga84 1.99", "Ga81": "O66 1.80, O67 1.85, O79 1.86, F98 1.97", "O82": "H95 0.98, Ga84 1.97, In31 2.28", "Ga84": "F94 1.86, F96 1.98, F98 2.17, O72 1.90, O82 1.97, O79 1.99", "F96": "Ga84 1.98, In63 2.11", "F98": "Ga81 1.97, Ga84 2.17, Zn73 2.06"}, "bader_charges_e": {"In63": 1.88, "O72": -1.27, "Zn73": 1.37, "O79": -1.3, "Ga81": 1.93, "O82": -1.27, "Ga84": 2.05, "F96": -0.76, "F98": -0.77}, "gap_eV": {"r²SCAN+rVV10": 1.85, "HSE06-D3(BJ)": 3.02}, "band_edges_from_the_vacuum_eV": {"r²SCAN+rVV10": {"highest_filled": -6.62, "lowest_empty": -4.77}, "HSE06-D3(BJ)": {"highest_filled": -7.48, "lowest_empty": -4.45}}, "dipole_e_Å": -0.82, "angles_deg": {"Ga84–O82–In31": 94}}, {"state": "the path's start", "is": "a minimum", "energy_eV": 0.0, "lengths_Å": {"Ga84–O72": 1.9, "Ga84–O79": 1.99, "Ga84–O82": 1.96, "F96–In63": 2.11, "F98–Zn73": 2.05, "F98–Ga81": 1.98}}, {"state": "saddle 1", "is": "a saddle", "energy_eV": 1.54, "lengths_Å": {"Ga84–O72": 3.56, "Ga84–O79": 3.3, "Ga84–O82": 1.79, "F96–In63": 2.18, "F98–Zn73": 3.78, "F98–Ga81": 4.28}, "imaginary_wavenumber_per_cm": 31, "stiff_vibrations_per_cm": [3466], "bonded_neighbours_Å": {"In63": "O76 1.97, O72 2.04, O68 2.07, F96 2.18", "O72": "In63 2.04, In31 2.06, In64 2.38", "Zn73": "O61 1.92, O69 1.94, O80 1.98, F94 2.09", "O79": "Ga81 1.76, Ga70 1.78", "Ga81": "O79 1.76, O66 1.81, O67 1.86, F94 2.11", "O82": "H95 0.98, Ga84 1.79", "Ga84": "F98 1.73, F96 1.84, F94 1.90, O82 1.79", "F96": "Ga84 1.84, In63 2.18", "F98": "Ga84 1.73"}, "bader_charges_e": {"In63": 1.86, "O72": -1.22, "Zn73": 1.33, "O79": -1.28, "Ga81": 1.91, "O82": -1.27, "Ga84": 2.06, "F96": -0.75, "F98": -0.71}, "gap_eV": {"r²SCAN+rVV10": 2.01, "HSE06-D3(BJ)": 3.17}, "dipole_e_Å": -1.14, "other_bonds_since_the_reactants": "Ga81–F94 formed, and In31–O82 parted"}, {"state": "intermediate 1", "is": "a minimum", "energy_eV": 0.67, "lengths_Å": {"Ga84–O72": 3.47, "Ga84–O79": 1.94, "Ga84–O82": 1.84, "F96–In63": 2.28, "F98–Zn73": 4.53, "F98–Ga81": 3.3}, "other_bonds_since_the_reactants": "In63–O82 and Ga81–F94 formed, and In31–O82 parted"}, {"state": "intermediate 2", "is": "a minimum", "energy_eV": -0.19, "lengths_Å": {"Ga84–O72": 3.25, "Ga84–O79": 2.04, "Ga84–O82": 1.88, "F96–In63": 2.16, "F98–Zn73": 3.62, "F98–Ga81": 4.29}, "stiff_vibrations_per_cm": [3580], "bonded_neighbours_Å": {"In63": "O76 1.97, O68 2.09, O72 2.20, F96 2.16, F98 2.17", "O72": "H95 0.97, In31 2.08, In63 2.20", "Zn73": "O82 1.93, O61 1.94, O69 2.02, O80 2.11", "O79": "Ga70 1.82, Ga81 1.91, Ga84 2.04", "Ga81": "O66 1.83, O67 1.86, O82 1.88, O79 1.91", "O82": "Ga81 1.88, Ga84 1.88, Zn73 1.93", "Ga84": "F94 1.74, F98 1.89, F96 1.95, O82 1.88, O79 2.04", "F96": "Ga84 1.95, In63 2.16", "F98": "Ga84 1.89, In63 2.17"}, "bader_charges_e": {"In63": 1.98, "O72": -1.25, "Zn73": 1.35, "O79": -1.3, "Ga81": 1.91, "O82": -1.3, "Ga84": 2.07, "F96": -0.77, "F98": -0.75}, "gap_eV": {"r²SCAN+rVV10": 1.66, "HSE06-D3(BJ)": 2.78}, "dipole_e_Å": -1.5, "other_bonds_since_the_reactants": "In63–F98, O72–H95, Zn73–O82 and Ga81–O82 formed, and In31–O82, In64–O72 and O82–H95 parted"}, {"state": "saddle 2", "is": "a saddle", "energy_eV": 0.58, "lengths_Å": {"Ga84–O72": 3.36, "Ga84–O79": 1.93, "Ga84–O82": 2.25, "F96–In63": 3.21, "F98–Zn73": 4.04, "F98–Ga81": 4.2}, "imaginary_wavenumber_per_cm": 51, "stiff_vibrations_per_cm": [2774], "bonded_neighbours_Å": {"In63": "O76 1.98, O72 2.06, O68 2.08, F98 2.13", "O72": "In31 2.03, In63 2.06", "Zn73": "O61 1.92, O69 1.98, O82 2.01, O80 2.09", "O79": "Ga70 1.84, Ga81 1.90, Ga84 1.93", "Ga81": "O66 1.82, O67 1.85, O79 1.90, O82 1.95", "O82": "H95 1.02, Ga81 1.95, Ga84 2.25, Zn73 2.01", "Ga84": "F94 1.74, F96 1.82, F98 1.85, O79 1.93, O82 2.25", "F96": "Ga84 1.82", "F98": "Ga84 1.85, In63 2.13"}, "bader_charges_e": {"In63": 1.89, "O72": -1.24, "Zn73": 1.34, "O79": -1.3, "Ga81": 1.92, "O82": -1.29, "Ga84": 2.09, "F96": -0.76, "F98": -0.74}, "gap_eV": {"r²SCAN+rVV10": 1.77, "HSE06-D3(BJ)": 2.91}, "dipole_e_Å": -1.36, "other_bonds_since_the_reactants": "In31–O82 and In64–O72 parted"}, {"state": "intermediate 3", "is": "a minimum", "energy_eV": 0.41, "lengths_Å": {"Ga84–O72": 3.98, "Ga84–O79": 1.87, "Ga84–O82": 3.02, "F96–In63": 4.37, "F98–Zn73": 4.69, "F98–Ga81": 4.02}, "other_bonds_since_the_reactants": "In63–F98, Zn73–O82 and Ga81–O82 formed, and In31–O82 and In64–O72 parted"}, {"state": "the path's end", "is": "no minimum, but the point to which the atoms were dragged", "energy_eV": 3.33, "lengths_Å": {"Ga84–O72": 5.75, "Ga84–O79": 4.17, "Ga84–O82": 4.63, "F96–In63": 6.0, "F98–Zn73": 5.52, "F98–Ga81": 4.98}, "other_bonds_since_the_reactants": "Zn73–O82 and Ga81–O82 formed, and In31–O82 and In64–O72 parted"}, {"state": "the surface after the step", "is": "a minimum", "stiff_vibrations_per_cm": [3301], "bonded_neighbours_Å": {"In63": "O76 1.97, O72 2.00, O68 2.03", "O72": "In63 2.00, In31 2.04", "Zn73": "O82 1.91, O61 1.94, O69 2.02, O80 2.09", "O79": "Ga70 1.75, Ga81 1.79", "Ga81": "O79 1.79, O66 1.85, O82 1.89, O67 1.91", "O82": "H95 0.99, Ga81 1.89, Zn73 1.91"}, "bader_charges_e": {"In63": 1.77, "O72": -1.2, "Zn73": 1.33, "O79": -1.3, "Ga81": 1.95, "O82": -1.28}, "gap_eV": {"r²SCAN+rVV10": 1.68, "HSE06-D3(BJ)": 2.77}, "band_edges_from_the_vacuum_eV": {"r²SCAN+rVV10": {"highest_filled": -6.84, "lowest_empty": -5.16}, "HSE06-D3(BJ)": {"highest_filled": -7.64, "lowest_empty": -4.87}}, "dipole_e_Å": -1.1, "other_bonds_since_the_reactants": "Zn73–O82 and Ga81–O82 formed, and In31–O82 and In64–O72 parted"}, {"state": "the leaving gas", "is": "a molecule of GaF₃", "bonded_neighbours_Å": {"Ga84": "F98 1.72, F96 1.72, F94 1.72", "F96": "Ga84 1.72", "F98": "Ga84 1.72"}, "bader_charges_e": {"Ga84": 2.07, "F96": -0.69, "F98": -0.69}, "homo_lumo_gap_eV": {"r²SCAN+rVV10": 7.08, "HSE06-D3(BJ)": 8.57}}]}, "structures": {"about": "Positions in Å of the reacting groups and the atoms that hold them, with the vacuum along +z. The minima and saddles are r²SCAN+rVV10's. The slab is periodic in its plane, so two bonded atoms may be printed a cell apart.", "the path's start": "In31 2.33 5.47 13.27; O61 2.34 8.72 15.73; In63 1.90 3.17 15.84; In64 -0.17 2.10 13.52; O66 -3.54 7.92 17.03; O67 -2.60 7.90 14.61; O68 0.97 1.46 15.21; O69 -0.65 9.78 17.26; Ga70 -2.63 3.57 15.06; O72 0.78 4.11 14.25; Zn73 0.45 8.53 16.14; O76 3.78 3.32 16.39; O79 -1.87 5.14 15.66; O80 -0.22 9.78 14.73; Ga81 -2.40 6.86 16.12; O82 2.00 5.86 15.49; Ga84 0.08 5.43 15.43; F94 -0.08 6.99 14.43; H95 2.27 6.76 15.78; F96 0.34 4.13 16.90; F98 -0.58 6.91 16.87", "saddle 1": "In31 2.35 5.41 13.24; O61 2.37 8.76 15.75; In63 1.91 3.22 15.79; In64 -0.14 2.22 13.55; O66 -3.55 8.00 17.05; O67 -2.58 7.72 14.64; O68 0.97 1.48 15.19; O69 -0.60 9.87 17.34; Ga70 -2.67 3.57 15.21; O72 1.02 4.19 14.23; Zn73 0.53 8.68 16.30; O76 3.78 3.29 16.41; O79 -2.36 4.95 16.28; O80 -0.20 9.68 14.74; Ga81 -2.63 6.69 16.19; O82 2.01 5.99 16.29; Ga84 0.64 5.73 17.41; F94 -0.61 6.98 16.69; H95 2.37 6.90 16.29; F96 0.42 3.92 17.22; F98 0.46 6.13 19.08", "saddle 2": "In31 2.37 5.44 13.21; O61 2.43 8.82 15.76; In63 1.86 3.40 15.94; In64 -0.23 1.99 13.61; O66 -3.31 7.84 17.02; O67 -2.52 7.71 14.55; O68 1.08 1.61 15.22; O69 -0.60 9.55 17.26; Ga70 -2.66 3.42 15.12; O72 1.12 4.88 14.72; Zn73 0.62 8.38 16.23; O76 3.79 3.39 16.37; O79 -2.17 4.83 16.19; O80 -0.12 9.64 14.73; Ga81 -2.22 6.72 16.08; O82 -0.28 6.59 16.25; Ga84 -0.75 4.77 17.50; F94 -1.36 5.82 18.75; H95 0.18 6.02 15.54; F96 -0.82 2.96 17.66; F98 1.09 4.58 17.54", "the surface after the step": "In31 2.37 5.51 13.20; O61 2.47 8.88 15.76; In63 1.94 3.32 15.62; In64 -0.32 1.95 13.56; O66 -3.12 7.91 17.05; O67 -2.50 7.66 14.55; O68 0.93 1.60 15.25; O69 -0.50 9.74 17.32; Ga70 -2.67 3.51 15.16; O72 1.19 4.98 14.77; Zn73 0.64 8.47 16.24; O76 3.77 3.37 16.35; O79 -2.36 4.87 16.21; O80 -0.13 9.69 14.73; Ga81 -2.13 6.65 16.13; O82 -0.25 6.78 16.31; H95 0.21 6.09 15.78"}, "notes_on_the_results": {"doubts": ["By intermediate 2, O82–H95 parted too. The equation doesn't show that, and the energies include it.", "At saddle 1 none of the step's own bonds is clearly forming or breaking: each is either well beyond a bond's length or little changed by the unstable mode, in which F98 moves most. So it's either a very loose saddle or that of another motion on the way, such as a group's turning. Values that rest on it are this path's, and a better path may lie lower."]}, "run_times": ["search for the lowest product with the learned potential PET-MAD and D3(BJ), 5 runs (95 to 99 atoms): 284 to 435 s each on 16 vCPUs (AMD EPYC, Intel Xeon).", "r²SCAN+rVV10 relaxation, with the learned potential PET-MAD choosing the steps, 19 runs (93 to 99 atoms): 27 to 133 s each on 16 vCPUs (AMD EPYC, Intel Xeon).", "r²SCAN+rVV10 single point, with a search for lower electronic states, 27 runs (93 to 99 atoms): 43 to 191 s each on 16 vCPUs (AMD EPYC, AMD EPYC 9755, Intel Xeon).", "r²SCAN+rVV10 relaxation of a molecule in the DFT code, with the learned potential PET-MAD choosing the steps, 3 runs (2 to 4 atoms): 11 to 41 s each on 8 vCPUs (AMD EPYC, Intel Xeon).", "r²SCAN+rVV10 single point of a molecule in the DFT code, with a search for lower electronic states, 3 runs (2 to 4 atoms): 17 to 43 s each on 8 vCPUs (AMD EPYC, Intel Xeon).", "relaxations with the learned potential PET-MAD and D3(BJ) (99 atoms): 288 s on 8 vCPUs (AMD EPYC).", "search for the step's paths with the learned potential PET-MAD and D3(BJ) (99 atoms): 3,599 s on 16 vCPUs (AMD EPYC).", "starts for a second search with the learned potential PET-MAD and D3(BJ) (99 atoms): 309 s on 8 vCPUs (AMD EPYC).", "searches for saddles and their ends with a learned potential, and not DFT (99 atoms): 178 s on one shared H100.", "single points on a second search's paths with the learned potential PET-MAD and D3(BJ) (99 atoms): 165 s on 4 vCPUs (Intel Xeon).", "r²SCAN+rVV10 search for saddles and their ends in the DFT code, with the learned potential PET-MAD choosing the steps (99 atoms): 2,154 s on 16 vCPUs (AMD EPYC).", "first guesses at the step's saddles with the learned potential PET-MAD and D3(BJ) (99 atoms): 285 s on 16 vCPUs (AMD EPYC).", "relaxations with a learned potential, and not DFT (95 atoms): 9 s on one shared H100.", "checks of the proposed structures with the learned potential PET-MAD and D3(BJ) (99 atoms): 57 s on 8 vCPUs (AMD EPYC).", "rev-vdW-DF2 single point of a molecule in the DFT code, with a search for lower electronic states (4 atoms): 12 s on 8 vCPUs (AMD EPYC).", "RPBE single point of a molecule in the DFT code, with a search for lower electronic states (4 atoms): 8 s on 8 vCPUs (AMD EPYC).", "HSE06-D3(BJ) single point of a molecule in the DFT code, with a search for lower electronic states (4 atoms): 24 s on 8 vCPUs (AMD EPYC).", "ωB97M-V single point of a molecule in the DFT code, with a search for lower electronic states (4 atoms): 30 s on 8 vCPUs (AMD EPYC).", "rev-vdW-DF2 single point, with a search for lower electronic states (99 atoms): 70 s on 16 vCPUs (Intel Xeon).", "RPBE single point, with a search for lower electronic states (99 atoms): 39 s on 16 vCPUs (Intel Xeon).", "HSE06-D3(BJ) single point, with a search for lower electronic states (99 atoms): 166 s on 16 vCPUs (AMD EPYC).", "ωB97M-V single point, with a search for lower electronic states (99 atoms): 621 s on 16 vCPUs (AMD EPYC).", "rev-vdW-DF2 single points on 4 structures in the DFT code, with a search for lower electronic states (99 atoms): 335 s on 16 vCPUs (Intel Xeon).", "RPBE single points on 4 structures in the DFT code, with a search for lower electronic states (99 atoms): 392 s on 16 vCPUs (Intel Xeon).", "HSE06-D3(BJ) single points on 4 structures in the DFT code, with a search for lower electronic states (99 atoms): 874 s on 16 vCPUs (Intel Xeon).", "ωB97M-V single points on 4 structures in the DFT code, with a search for lower electronic states (99 atoms): 2,439 s on 16 vCPUs (AMD EPYC).", "r²SCAN+rVV10 force constants by finite differences in the DFT code, 5 runs (95 to 99 atoms): 368 to 866 s each on 16 vCPUs (AMD EPYC, Intel Xeon).", "r²SCAN+rVV10 force constants by finite differences in the DFT code (4 atoms): 167 s on 8 vCPUs (Intel Xeon)."]}